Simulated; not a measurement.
{"formula": "Ba2Cu2CmNbO8", "space_group": "P4/mmm", "property": "magnetic ordering temperature, exchange couplings and magnons", "method": {"name": "r²SCAN linear response, with a classical Monte Carlo", "program": "The DFT code and UppASD 6.0.2", "known_error": "On insulators it came within a fifth of the measured ordering temperature for 10 of 16 in our first test, but within a quarter for only 3 of 11 in a second, where it gave 0.5 to 5 times the measured one."}, "notes": ["The spins are turned slightly, with all the electrons free to relax, and the energy is mapped on E = −Σ J e·e over pairs of unit vectors, so a positive J favours parallel spins.", "The response is on a k-mesh of 72 points, with 292 empty bands and a smearing of 0.05 eV.", "The response leaves out the U with which the crystal was relaxed.", "The Curie–Weiss temperature is much rougher than an ordering temperature, and can have the wrong sign where couplings compete.", "On Cu, r²SCAN's magnons are probably too high, as Sr₂CuO₂Cl₂'s are by over half.", "The remaining notes are on the crystal's structure and ground state.", "Nearly all the compounds of Cm from which the hull is built are copies of like elements' compounds, so a missing competing phase is likelier than usual.", "The ground state's band edges weren't searched for again with spin–orbit coupling, so its gap with that may be too wide. The ground state's two gaps alone don't show whether spin–orbit coupling has inverted the bands.", "In our tests on ten oxides and oxychlorides of divalent Cu, the gap in r²SCAN with a U missed measured ones by 0.4 eV on average, and was from 1.0 too narrow to 0.4 too wide.", "With spin–orbit coupling a gap in r²SCAN+U is usually too narrow, unless the bands are inverted, so it needn't be nearer the real one than the gap without.", "r²SCAN+U can choose the wrong magnetic order, or give one to a crystal that really has none."], "caution": "Some of these results are doubtful; see the notes after them.", "values": {"neel_temperature_K": null}, "structure": {"cell": {"a": 3.963, "c": 11.954}, "sites": [["Ba", "2g", 0, 0, 0.3042], ["Cu", "2h", 0.5, 0.5, 0.141], ["Cm", "1a", 0, 0, 0], ["Nb", "1d", 0.5, 0.5, 0.5], ["O", "2e", 0, 0.5, 0.5], ["O", "2h", 0.5, 0.5, 0.3359], ["O", "4i", 0, 0.5, 0.1253]], "relaxed_in": "r²SCAN+U (U = 3 eV on Cu)", "starting_structure": "a guess, made by putting other elements into another crystal's structure, with its cell estimated from like compounds, by learned potentials and a fit to DFT's volumes"}, "ground_state": {"method": "r²SCAN+U", "program": "dft", "energy_above_hull_meV_per_atom": 0, "magnetic_order": "antiferromagnetic"}, "notes_on_the_results": {"notes": ["Because of the f moments of Cm, none of the figures below is given as a value.", "In this calculation it is an insulator, with a gap of 0.31 eV. That is judged on a k-mesh, between whose points so narrow a gap may close. Its spins are Cu 0.64 and Cm 6.95 μB, with what they induce around them. Spin–orbit coupling is left out, and the functional describes the f moments of Cm badly, so what follows may be far from the truth.", "The chief couplings in meV, each with the first atom's number of such neighbours and how their spins lie: Cu–Cm −2.7 (4 at 3.27 Å, half opposed); Cu–Cu −1.3 (1 at 3.37 Å, opposed), −18.1 (4 at 3.96 Å, opposed), +5.2 (4 at 5.61 Å, parallel), −4.1 (4 at 7.93 Å, parallel), −1.1 (8 at 8.86 Å, opposed), +0.03 (4 at 9.45 Å, parallel); Cm–Cm −1.4 (4 at 3.96 Å, opposed). They are chosen by strength, number and nearness, and the strongest left out is Cu–Cu +1.4 (4 at 11.21 Å, parallel).", "All of one atom's couplings add up to: Cu +91.3, Cm +6.25 meV. In such a sum each counts as positive where it favours this order. The model fades them out between 7 and 14 Å, and each sum is of the faded ones, though the chief couplings are given whole. In the model, parallel spins lie 63 meV per spin above this order, with the structure held.", "In the model this order is stable against every small turn, so no spiral, canting or other order lies lower.", "In a classical Monte Carlo (UppASD) it orders at 11 K, against 352 K in mean field. In one direction its order has next to no stiffness, since its layers or chains are hardly coupled or since couplings cancel, and a lone layer or chain of such spins never quite orders. So the Monte Carlo's figure is only an estimate: the temperature at which the order spreads across the finite sample that was simulated, or across one of its layers. Whether and where the real crystal orders would depend on its anisotropy and on quantum fluctuations, which are left out. The Curie–Weiss temperature is −39 K for these classical spins.", "Magnons, by UppASD's linear spin-wave theory without anisotropy: their band is 394 meV wide, and a softer mode lies below the long waves, so no speed is given for them. The highest magnons lie above this calculation's gap of about 0.31 eV, though the theory assumes that they lie far below the electrons' own excitations. So their bandwidth may be far too high.", "With the same couplings, quantum spins that all had one S would have mean-field and Curie–Weiss temperatures (S + 1)/S times as large as these classical ones. But the model's moments differ in size, and if the real spins do too, no such factor holds."]}, "run_times": {"this_property": ["r²SCAN single point (28 atoms, 75 k-points, spin-polarised, light settings): 58 s on 16 vCPUs (Intel Xeon).", "r²SCAN single point with exchange couplings (28 atoms, 72 k-points, spin-polarised): 22 min on 16 vCPUs (Intel Xeon).", "UppASD, classical Heisenberg Monte Carlo temperature scan with the model's ground state and spin waves (6 spins and 486 couplings per cell, supercells of some thousands of spins): 1.7 min on 16 vCPUs (Intel Xeon).", "Together these used 6.6 vCPU-hours."]}}